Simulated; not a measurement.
{"formula": "Rb3NpGe2O8", "space_group": "C2/m", "property": "effective masses", "method": {"name": "r²SCAN without spin–orbit coupling or phonons, as the bare bands' conductivity masses, averaged over each edge's carriers at 300 K", "program": "The DFT code and BoltzTraP2 26.3.1"}, "notes": ["A carrier's mass is the harmonic mean over directions.", "The distance to the next band is the least at one k-point, among the states within 0.1 eV of the edge.", "A density-of-states mass is that of one band with both spins which would hold as many carriers.", "The moments are held in their order, which a real crystal may have lost at 300 K. Another order, even of nearly the same energy, can halve or double a heavy mass.", "Values are capped at 50 mₑ. A heavier mass is only rough, and the interpolation's noise can make it far too light.", "In reality an actinide's 5f bands are much changed by spin–orbit coupling and by correlation, which are left out, so the figures for any edge that is made of them are only a rough guide.", "Coordinates of k are in the reciprocal axes of the conventional cell.", "The remaining notes are on the crystal's structure and ground state.", "A partly filled 5f shell has several states in r²SCAN, and a calculation can end in one that is up to 0.1 eV per atom above the lowest, with another gap and another ranking of the magnetic orders. An order of the 5f electrons can distort a crystal far more here than it really does: in our tests it strained a cubic one by 3.5%.", "The ground state's moments on neptunium are the spins alone, without the orbital moments that spin–orbit coupling brings. The real moments on neptunium, and their order, may be quite different, or they may vanish.", "r²SCAN puts the filled 5f levels of neptunium too high and the empty ones too low, so the real gap may be much wider than r²SCAN's, as it was by 1.5 to 2 eV in our tests of three dioxides.", "With spin–orbit coupling a gap in r²SCAN is usually too narrow, so it needn't be nearer the real one than the gap without.", "r²SCAN can choose the wrong magnetic order, or give one to a crystal that really has none."], "caution": "Some of these results are doubtful; see the notes after them.", "structure": {"cell": {"a": 9.752, "b": 5.864, "c": 8.493, "beta": 90.55}, "sites": [["Rb", "2a", 0, 0, 0], ["Rb", "4i", 0.3092, 0, 0.213], ["Np", "2c", 0, 0, 0.5], ["Ge", "4i", 0.344, 0, 0.7076], ["O", "4i", 0.2064, 0, 0.5662], ["O", "4i", 0.2793, 0, 0.8928], ["O", "8j", 0.0511, 0.2572, 0.325]], "relaxed_in": "r²SCAN", "starting_structure": "a calculated one from the Alexandria database"}, "values": {"electron_mass_mₑ": 18, "electron_masses_by_direction_mₑ": {"along b": 8.6, "at 3° from the normal to the bc plane": 26, "at 3° from c": "over 50"}, "electron_density_of_states_mass_mₑ": 10, "effective_density_of_conduction_states_at_300_K_per_cm3": 8e+20, "conduction_bottom_at": "zone-boundary point k = (0, 0, 0.5)", "distance_to_the_next_conduction_band_of_its_spin_eV": 0.0, "distance_to_the_conduction_bottom_of_the_other_spin_eV": 0.6, "hole_mass_mₑ": 6.6, "hole_masses_by_direction_mₑ": {"along b": 2.6, "along a": 14, "along c": "over 50"}, "hole_density_of_states_mass_mₑ": 5.3, "effective_density_of_valence_states_at_300_K_per_cm3": 3.1e+20, "valence_top_at": "zone-boundary point k = (1, 0, 0)", "distance_to_the_next_valence_band_of_its_spin_eV": 0.41, "distance_to_the_valence_top_of_the_other_spin_eV": 0.96}, "ground_state": {"method": "r²SCAN", "program": "dft", "energy_above_hull_meV_per_atom": 39, "magnetic_order": "ferromagnetic", "kind_of_order_is_decided_in_this_method": false}, "notes_on_the_results": {"notes": ["Electrons, whose edge lies at the zone-boundary point k = (0, 0, 0.5): 8.64 mₑ along b, 25.9 at 3° from the normal to the bc plane and 100 at 3° from c, with a harmonic mean of 18.3. Their density-of-states mass, that of one band with both spins which would hold as many carriers as all their valleys do, is 10.1 mₑ. At the edge's own wavevector, the next band of its spin lies 0.20 eV higher. Among the states within 0.1 eV of the edge, that vertical distance falls to zero. The other spin's edge lies about 0.60 eV higher.", "Holes, whose edge lies at the zone-boundary point k = (1, 0, 0): 2.63 mₑ along b, 14.3 along a and 280 along c, with a harmonic mean of 6.61. Their density-of-states mass, that of one band with both spins which would hold as many carriers as all their valleys do, is 5.34 mₑ. At the edge's own wavevector, the next band of its spin lies 0.53 eV lower. Among the states within 0.1 eV of the edge, that vertical distance falls to about 0.41 eV. The other spin's edge lies about 0.96 eV lower.", "HSE06 puts the valence top at zone-boundary point k = (1, 0, −0.5), so the holes' masses may differ from these.", "The gap of these bands, 1.15 eV, is well under HSE06's, 3.23, so their edges may be other states than the real ones, or have other shapes.", "The remaining notes are on the crystal's structure and ground state.", "The crystal's relaxation began in space group P-3m1 with 14 atoms in the primitive cell, and didn't keep that symmetry.", "The magnetic order is undecided, since an order that lay near or below parallel spins in rougher runs has no final run on this structure."], "on_the_method": {"known_error": "We have no test on magnets or on bands as narrow as its electrons' and holes', whose masses depend strongly on the functional, and whose real carriers often hop as small polarons."}}, "run_times": {"this_property": ["r²SCAN single point with band energies, 4 runs (14 atoms, 180 k-points, spin-polarised): from 23 s (bands at 72 k-points) to 86 s (bands at 320 k-points) on 16 vCPUs, summing to 3.5 min.", "BoltzTraP2, band interpolation and Boltzmann transport (14 atoms, 5 bands, 332 irreducible k-points): 4 s on 4 vCPUs (AMD EPYC).", "Together these used 56 vCPU-minutes."]}}